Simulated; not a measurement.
{"formula": "Mg14NbZn", "space_group": "P-6m2", "property": "orbital make-up of the electronic states", "method": {"name": "r²SCAN, with Löwdin's projections of the states", "program": "our DFT code", "known_error": "In our tests on 61 crystals, our DFT code and VASP agreed within 0.05 eV on a centre and 1 point on a share nine times in ten, but another choice of orbitals often changes a share by 10 to 60% of itself, and typically moves a centre by 0.1 eV, or by 0.3 for an early metal's d and 0.7 for a metal's p."}, "notes": ["Our DFT code projects the states on free atoms' orbitals, made orthogonal by Löwdin's method, and our own script averages over energy, so counts and shares are approximate.", "A shell's centre is the mean energy of the middle 80% of its filled states, over all its element's atoms, and its marks are the means around their 10% and 90% points. Its count includes its share of the bonds, so a formally empty shell has one too.", "In our tests against measurement (in arXiv:1505.05245 and arXiv:2007.11150), r²SCAN put the d states of Zn and Cd 1.6 to 3.2 eV too high.", "Energies are from the Fermi level, and states are counted down to −17 eV. A shell may have gaps between its marks, so its centre is a mean and needn't be a level. Weight in a distant band can pull a mark far out, and the centre too.", "Densities of states are of both spins, and are converged to about 5%, except beside narrow peaks and in dips. Those at the Fermi level are averaged over about 0.1 eV, so beside a steep edge they take in its tail.", "The remaining notes are on the crystal's structure and ground state.", "A non-collinear magnetic order, of which none was calculated, may be lower."], "caution": "Some of these results are doubtful; see the notes after them.", "structure": {"cell": {"a": 6.274, "c": 10.003}, "sites": [["Mg", "2g", 0, 0, 0.2456], ["Mg", "3j", 0.8307, 0.1693, 0], ["Mg", "3k", 0.8345, 0.1655, 0.5], ["Mg", "6n", 0.4938, 0.5062, 0.2508], ["Nb", "1c", "1/3", "2/3", 0], ["Zn", "1d", "1/3", "2/3", 0.5]], "relaxed_in": "r²SCAN", "starting_structure": "a calculated one from the Alexandria database"}, "values": {"filled_shells": {"Nb 4d": {"electrons_per_atom": 5.3, "centre_eV": -1.24, "lower_mark_eV": -2.9, "upper_mark_eV": -0.3}, "Zn 3d": {"electrons_per_atom": 10.0, "centre_eV": -7.35, "lower_mark_eV": -7.4, "upper_mark_eV": -7.3}}, "states_at_the_fermi_level_per_eV_per_atom": 0.42, "mean_states_per_eV_per_atom_in_ranges_from_the_fermi_level": {"−1.5 to 0 eV": 0.49, "−0.3 to 0 eV": 0.42, "0 to 0.3 eV": 0.41, "0 to 1.5 eV": 0.42}, "shares_at_the_fermi_level_percent": {"Nb 4d": 23, "the rest": 77}, "states_at_the_fermi_level_per_eV_per_atom_of_its_element": {"Nb 4d": 1.54, "Zn 3d": 0.004}}, "ground_state": {"method": "r²SCAN", "program": "our DFT code", "energy_above_hull_meV_per_atom": 89, "magnetic_order": "antiferromagnetic"}, "notes_on_the_results": {"notes": ["Within 1.5 eV of the Fermi level the density of states, per eV and atom and averaged over about 0.1 eV, is highest (0.63) at −1.00 eV. Within 1.5 eV of the Fermi level it is lowest (0.35) at −0.40 eV.", "The rest of the states lies in shells that aren't named, such as most elements' outer s, or in no orbital, as between the atoms. At the Fermi level it is so large that the named shells are a poor description. Most metals' empty p shells aren't projected on, so their neighbours' counts and shares take in part of that weight.", "The remaining notes are on the crystal's structure and ground state.", "Only some starts reach its moments, and DFT often gives such a metal moments that the real one lacks, so this one's may not be real.", "In its magnetic order, a distortion shifts atoms by up to 0.01 Å, which is averaged out in the structure that is given."]}, "run_times": {"this_property": ["Our DFT code, r²SCAN single point with density of states (32 atoms, 6×6×6 k-mesh, 11×11×11 k-mesh for the density of states, spin-polarised): 16 min on 16 vCPUs (Intel Xeon)."]}}